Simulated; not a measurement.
{"formula": "BiNiIn2O6", "space_group": "R3", "property": "magnetic ordering temperature, exchange couplings and magnons", "method": {"name": "r²SCAN linear response, with a classical Monte Carlo", "program": "The DFT code and UppASD 6.0.2"}, "notes": ["The spins are turned slightly, with all the electrons free to relax, and the energy is mapped on E = −Σ J e·e over pairs of unit vectors, so a positive J favours parallel spins.", "The response leaves out the U with which the crystal was relaxed.", "The Curie–Weiss temperature is much rougher than an ordering temperature, and can have the wrong sign where couplings compete.", "A coupling's neighbours are the number of such pairs that an atom of its first site has, on average.", "The values leave out spin–orbit coupling.", "The remaining notes are on the crystal's structure and ground state.", "r²SCAN+U can choose the wrong magnetic order, or give one to a crystal that really has none."], "caution": "Some of these results are doubtful; see the notes after them.", "values": {"curie_temperature_K": 96, "mean_field_temperature_K": 120, "curie_weiss_temperature_K": 120, "model_keeps_the_order": true, "magnon_bandwidth_meV": 68, "spin_wave_stiffness_meV_Å2": 280, "exchange_stiffness_pJ_per_m": 1.1, "mean_spins_with_what_they_induce_μB": {"Ni": 1.19}, "chief_couplings": [{"pair": "Ni–Ni", "distance_Å": 5.51, "neighbours": 6, "J_meV": 3.2}, {"pair": "Ni–Ni", "distance_Å": 5.79, "neighbours": 6, "J_meV": 1.48}, {"pair": "Ni–Ni", "distance_Å": 7.99, "neighbours": 6, "J_meV": 0.59}, {"pair": "Ni–Ni", "distance_Å": 9.54, "neighbours": 6, "J_meV": 0.14}, {"pair": "Ni–Ni", "distance_Å": 9.7, "neighbours": 12, "J_meV": -0.08}]}, "structure": {"cell": {"a": 5.506, "c": 14.527}, "sites": [["Bi", "3a", 0, 0, 0], ["Ni", "3a", 0, 0, 0.4908], ["In", "3a", 0, 0, 0.2794], ["In", "3a", 0, 0, 0.7868], ["O", "9b", 0.0104, 0.2895, 0.3935], ["O", "9b", 0.0355, 0.6775, 0.5566]], "relaxed_in": "r²SCAN+U (U = 2.4 eV on Ni)", "starting_structure": "a calculated one from the Alexandria database"}, "ground_state": {"method": "r²SCAN+U", "program": "dft", "energy_above_hull_meV_per_atom": 94, "magnetic_order": "ferromagnetic"}, "notes_on_the_results": {"notes": ["An oxide or a halide without a gap is often a false metal, whose couplings can be far from the real crystal's.", "In this calculation it is a metal.", "All of one atom's couplings add up to: Ni +31.1 meV. The model fades them out between 12 and 24 Å, and each sum is of the faded ones, though the chief couplings are given whole.", "In the model this order is stable against every small turn, so no spiral, canting or other order lies lower.", "Moments this small change their size as they turn, which the model leaves out, so the temperatures may be wrong by a factor of two or more.", "The magnons are from linear spin-wave theory without anisotropy. Their stiffness is the geometric mean of three principal values that run from 190 to 340 meV Å². The higher magnons would be broadened by the electrons' spin flips. The model holds these small moments at a fixed size, so its magnons may be far off.", "The response is on a k-mesh of 729 points, with a smearing of 0.1 eV.", "A metal's distant couplings converge slowly. In our test on 142 metals of up to 16 atoms, by the force theorem, a k-mesh 1.5 times as fine, with the couplings faded out by 36 Å, changed the mean-field temperature by a median 1%. It changed those stiffnesses and magnon speeds that we would give as values by a median 3%, and one in ten by over 14%, and it reversed the order's stability against small turns in 9 of the metals.", "The remaining notes are on the crystal's structure and ground state.", "The crystal comes out as a metal with its U, which suits insulators: a U favours moments, and an order of charges or orbitals that would open a gap can be missed."]}, "run_times": {"this_property": ["r²SCAN single point (10 atoms, 5×5×5 k-mesh, spin-polarised, light settings): 18 s on 4 vCPUs (AMD EPYC).", "r²SCAN single point with exchange couplings (10 atoms, 9×9×9 k-mesh, spin-polarised): 12 min on 8 vCPUs (Intel Xeon).", "UppASD, classical Heisenberg Monte Carlo temperature scan with the model's ground state and spin waves (1 spin and 229 couplings per cell, supercells of some thousands of spins): 2.9 min on 2 vCPUs (Intel Xeon).", "Together these used 1.7 vCPU-hours."]}}